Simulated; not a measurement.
{"film": "amorphous In–Ga–Zn oxide (In:Ga:Zn = 5:1:3)", "defect": "two H in an oxygen vacancy", "method": "Plane-wave PAW DFT in VASP 6.6.1, with the potentials In_d, Ga_d_GW, Zn, O and H, at 450 eV, in a periodic amorphous cell of about 72 metal atoms, made self-consistent at the one k-point (¼, ¼, ¼). Each run begins with a rough one in PBEsol, which in a charged cell gives a BRMIX warning, as it starts from neutral atoms. Every run is a single point at a structure that r²SCAN relaxed in our DFT code, in a cell that a learned potential had quenched. A defect's structure is a minimum from a search about one site. It needn't be the lowest there, nor its charge the stable one. The cell has one defect for about 100 O, and a uniform background cancels any charge. Its O are matched to the perfect film's by the least movement, which also names any vacant site, and a distance from the defect is from the nearest of that site and its H. r²SCAN and LAK are meta-GGAs, and HSE06 is a screened hybrid. A quadrupole coupling, as NMR sees it, is C_Q = eQV_zz/h, where V_zz is the largest principal value in size of the electric field gradient at the nucleus, with the atoms at rest and no spin. η is that tensor's asymmetry, from 0 to 1, and near 1 the sign of C_Q means little. Q is 2.85783 for ²H, −25.58 for ¹⁷O, 772 for ¹¹⁵In, 107 for ⁷¹Ga and 122 for ⁶⁷Zn, in mb (Pyykkö, Mol. Phys. 116, 1328, 2018), the last good to 8%. The cores are frozen, so their polarisation is left out. The atoms described are any H, any hydroxyl's O, the nearest metal to any H on metal and, where electrons are trapped, the nearby metal or pair of metals whose spheres gain most s electrons in r²SCAN. Beside an H, those must also match the metals that hold the electrons in our DFT code. If that leaves no O or no metal, the most changed one is added, which is that within 4 Å whose 1s level the defect moves most, up or down. In, Ga and Zn count as bonded to O within 2.65, 2.35 and 2.5 Å, and to H within 2.45, 2.2 and 2.25, and H to O within 1.3.", "film's_making": "The film is modelled by 6 cubic, periodic and stoichiometric cells of 168 atoms, with no surface and no hydrogen of their own. A learned potential cooled each from a melt, at 10 K/ps from 1,900 to 700 K, at no pressure. 2 more of this film's cells were dropped for beginning to crystallise. r²SCAN relaxed the cells to zero pressure, though a cube keeps a shear stress of about 1 GPa, and aged them: it put a vacancy (neutral, and +2) or a proton at each O, or a hydride beside each metal atom, relaxed, undid that and relaxed again, and kept any form that was over 0.04 eV lower with no O–O or metal–metal bond. A wider search can still find lower ones. A sputtered or ALD film isn't made so, and its structure may differ.", "known_errors": "Against PySCF's r²SCAN with all electrons in 11 small molecules, the gradients at In, Ga and Zn were on average 10 to 12% too small with the usual potentials, and 2 to 4% with semicore ones, which free the next s and p shells. With either they were about 4% too small at O, and 3% too large at H. In four cells of amorphous InGaZnO₄, semicore potentials raised In's by 10%, Ga's by 9% and Zn's by 4%. No value here is corrected for that. In five defects' cells with the usual potentials, a cutoff of 600 eV or four k-points moved an element's in r²SCAN by under 1% on average. No larger cell was tried, and no second code has repeated a film.", "lab_check": "Against seven measured couplings of Zn, Ga and O in crystalline oxides and hydroxides, r²SCAN's median miss was 20%, which misses our bar of 15%, LAK's 20% and HSE06's 18%. r²SCAN's were 20 to 26% too small at three Ga, 43% at the one Zn, and up to 17% too large at three O. With semicore potentials, which we tried afterwards, its median miss was 18%. We found none at In or H, or in a film.", "series": "Quadrupole couplings: pairs of H in oxygen vacancies in amorphous In–Ga–Zn oxide (In:Ga:Zn = 5:1:3)", "cell": {"name": "cell 3, site 164", "atoms_with_no_defect": "In40 Ga8 Zn24 O96", "side_Å": 12.96, "film's_density_g/cm³": 6.31}, "charge": "+2", "hydrogen_is": "one H on metal and a hydroxyl", "metals_about_the_vacant_site_in_the_perfect_film": "In3Ga", "atoms_within_4_Å_of_the_defect_or_described_below,_by_their_numbers_in_this_cell,_xyz_in_Å": "the vacant site: -0.15 -0.04 -0.04; H 167: 0.00 0.00 0.00; H 168: 1.53 -3.94 0.65; O 146: 1.91 -3.04 0.57; Ga 45: 0.77 0.62 -1.42; O 157: 0.54 -5.54 0.43; In 5: 0.36 -1.70 1.41; In 21: -1.38 1.14 1.51; In 17: -1.91 -1.13 -1.15; Zn 53: 2.15 -2.88 -1.50; O 165: -0.67 -0.01 -2.50; Zn 64: 3.01 -2.73 2.33; O 131: -2.70 0.55 -0.10; O 72: -1.55 -0.92 2.02; Zn 63: -0.48 -4.35 -1.04; O 148: 2.57 -4.42 3.06; O 90: 1.92 -0.41 1.82; O 123: 2.21 1.43 -0.49; O 132: -0.82 -2.65 -0.10; O 100: 2.08 -0.90 -1.67; In 36: -0.13 -5.43 2.37; O 140: -0.07 2.65 1.00; O 120: -0.28 -3.27 2.76; Ga 43: 1.92 6.15 0.25; O 96: 0.91 -4.13 -2.39; O 129: 0.19 2.41 -2.09; O 158: 2.78 -6.22 -1.25; In 39: 3.32 -0.28 0.07; O 92: 4.08 -3.11 -1.59; O 117: 3.01 6.05 1.74; O 164: 5.04 -4.58 0.74; In 2: 4.46 -5.16 -1.13; O 136: 4.35 -1.67 1.29; In 10: 2.10 2.91 0.88; In 27: 4.38 -5.37 2.56; Zn 69: -1.62 1.84 -3.01; Zn 62: -0.30 3.76 -0.81; O 111: -3.44 -2.11 0.20; Zn 52: 1.60 -6.01 -2.72", "nuclei": [{"nucleus": "²H of atom 167", "is": "an H on metal", "neighbours_(and_how_many_O_each_metal_has)": "Ga at 1.73 Å (4 O), In at 2.24 Å (5 O), In at 2.34 Å (5 O); nearest O at 2.59 and 2.67 Å", "C_Q_MHz": {"r²SCAN": 0.046, "LAK": 0.048, "HSE06": 0.048}, "η": {"r²SCAN": 0.19, "LAK": 0.2, "HSE06": 0.21}}, {"nucleus": "²H of atom 168", "is": "a hydroxyl's H", "neighbours_(and_how_many_O_each_metal_has)": "nearest O at 0.983 and 1.89 Å; its O has Zn at 2.09 Å (4 O), Zn at 2.10 Å (4 O), In at 2.21 Å (5 O)", "C_Q_MHz": {"r²SCAN": 0.241, "LAK": 0.24, "HSE06": 0.242}, "η": {"r²SCAN": 0.04, "LAK": 0.04, "HSE06": 0.04}}, {"nucleus": "¹⁷O of atom 146", "is": "a hydroxyl's O", "neighbours_(and_how_many_O_each_metal_has)": "Zn at 2.09 Å (4 O), Zn at 2.10 Å (4 O), In at 2.21 Å (5 O); H at 0.983 Å", "from_the_defect_Å": 0.98, "in_the_perfect_film": "Zn at 1.99 Å (4 O), Zn at 1.99 Å (4 O), In at 2.09 Å (6 O), In at 2.26 Å (6 O)", "moved_from_there_Å": 0.66, "in_the_perfect_film_in_r²SCAN": {"C_Q_MHz": -3.06, "η": 0.22}, "C_Q_MHz": {"r²SCAN": -5.21, "LAK": -5.53, "HSE06": -5.25}, "η": {"r²SCAN": 0.73, "LAK": 0.65, "HSE06": 0.73}}, {"nucleus": "⁷¹Ga of atom 45", "is": "the nearest metal to an H on metal", "neighbours": "O at 1.89, 1.91, 2.00 and 2.03 Å; H at 1.73 Å; nearest metal In at 3.08 Å", "from_the_defect_Å": 1.73, "in_the_perfect_film": "O at 1.88, 1.93, 1.93, 1.98 and 2.01 Å; nearest metal In at 3.08 Å", "moved_from_there_Å": 0.13, "in_the_perfect_film_in_r²SCAN": {"C_Q_MHz": -15.4, "η": 0.6}, "C_Q_MHz": {"r²SCAN": -24.6, "LAK": -24.9, "HSE06": -25.8}, "η": {"r²SCAN": 0.77, "LAK": 0.76, "HSE06": 0.76}}], "other_atoms_within_4_Å": {"columns": "the atom (and its neighbours), its distance from the defect in Å, C_Q in MHz in the perfect film in r²SCAN, the same here in r²SCAN, LAK and HSE06, and η here in r²SCAN", "rows": ["O 157 (InGaZn) 1.89 5.64 4.72 4.40 4.95 0.14", "In 5 (5 O and 1 H, was 6 O) 2.24 151 -211 -211 -225 0.91", "In 21 (5 O and 1 H, was 5 O) 2.30 233 -281 -278 -296 0.25", "In 17 (5 O, was 6 O) 2.35 -81 152 151 159 0.34", "Zn 53 (4 O) 2.47 -12.3 16.2 16.5 16.7 0.72", "O 165 (InGaZn2) 2.52 1.98 3.07 2.86 3.24 0.44", "Zn 64 (4 O) 2.55 34.0 36.7 37.5 36.7 0.50", "O 131 (In3Zn) 2.62 -2.76 -3.20 -3.10 -3.31 0.80", "O 72 (In3Zn) 2.64 3.65 4.39 4.12 4.62 0.05", "Zn 63 (4 O) 2.66 14.6 17.3 17.6 -18.0 0.99", "O 148 (In2Zn) 2.67 3.32 3.60 3.33 3.88 0.74", "O 90 (In2Ga) 2.67 3.52 4.95 4.68 5.13 0.51", "O 123 (In2Ga) 2.68 -3.38 4.33 4.04 4.52 0.90", "O 132 (In3Zn) 2.69 2.77 2.86 2.74 2.93 0.29", "O 100 (In2GaZn) 2.82 2.59 2.29 2.13 2.40 0.41", "In 36 (5 O) 2.82 -306 -256 -255 -271 0.26", "O 140 (In2Zn2) 2.83 2.15 2.64 2.43 2.83 0.89", "O 120 (In4) 2.87 2.30 2.24 2.11 2.38 0.88", "Ga 43 (4 O) 2.92 6.1 7.6 7.7 8.1 0.16", "O 96 (InZn3) 3.10 3.29 3.11 2.95 3.21 0.07", "O 129 (InGaZn2) 3.20 3.23 3.14 3.03 3.27 0.06", "O 158 (InGaZn) 3.21 5.02 4.95 4.60 5.18 0.23", "In 39 (5 O, was 6 O) 3.33 215 318 314 334 0.40", "O 92 (In2Zn) 3.49 2.94 2.32 2.09 2.51 0.81", "O 117 (InGa2) 3.49 -4.77 -4.80 -4.55 -4.98 0.84", "O 164 (In4, was In3) 3.57 4.39 4.00 3.70 4.21 0.41", "In 2 (5 O) 3.64 163 142 143 149 0.52", "O 136 (In3Zn) 3.68 2.82 3.46 3.24 3.62 0.58", "In 10 (5 O) 3.70 -334 -295 -293 -314 0.60", "In 27 (6 O) 3.72 -196 -202 -200 -214 0.49", "Zn 69 (5 O) 3.82 -10.3 -6.6 -6.8 -6.8 0.43", "Zn 62 (4 O) 3.85 24.4 26.2 26.7 26.9 0.86", "O 111 (In4) 3.89 2.50 2.84 2.76 2.92 0.70", "Zn 52 (4 O) 3.95 22.5 22.8 23.2 23.2 0.37"]}, "run_times": ["r²SCAN ground state, with core levels and field gradients, in VASP, 2 runs (168 to 169 atoms): 543 to 769 s each on 16 vCPUs (Intel Xeon).", "LAK ground state, with core levels and field gradients, in VASP (169 atoms): 653 s on 16 vCPUs (Intel Xeon).", "HSE06 ground state, with core levels and field gradients, in VASP (169 atoms): 3,884 s on 16 vCPUs (Intel Xeon)."]}